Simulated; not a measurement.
{"formula": "Mg4Zn3", "space_group": "I4/mmm", "property": "optical response and colour of a metal", "method": {"name": "r²SCAN", "program": "dft", "known_error": "In our tests on 21 metals, its reflectance near 633 nm missed the measured one by 4 percentage points in the median, but by 19 to 28 in copper, TiN and AuAl₂, and in an earlier test by 38 in VN."}, "notes": ["The spectrum is that of independent particles, without local fields or spin–orbit coupling. The free electrons' damping isn't calculated, but taken as 0.1 eV. The transitions between bands are smeared by 0.1 eV, and their lifetimes, which would smooth peaks and dips, are left out.", "A reflectance is a flat surface's at normal incidence, and the colour is that of its mirror reflection in daylight. They and ε are means over polarisations. The film is free-standing and has that mean ε, and the sunlight is AM1.5G. The sphere is far smaller than the wavelength, and a value for a range is a mean over photon energy.", "The lowest plasmon is taken as the first energy at which ε₁ rises through zero with an ε₂ under 2, or under 5 if that zero is sharp. The strongest peak of energy loss can lie far higher. Over 8 eV ε₁ often grazes zero, so the plasmon can be many eV wide, and another zero could have counted. Its energy hasn't been tested against measurement."], "caution": "The crystal's structure or ground state is in some doubt; see the notes after the results.", "values": {"unscreened_plasma_energy_of_free_electrons_eV": 8.06, "least_unscreened_plasma_energy_over_polarisations_eV": 7.73, "polarisation_of_plasmon_and_onset": "none, as they are those of the mean ε", "lowest_plasmon_eV": 11.48, "interband_onset_eV": null, "reflectance_percent": {"450 nm": 88, "550 nm": 86, "633 nm": 87, "650 nm": 86}, "permittivity_at_633_nm": {"ε1": -36, "ε2": 18}, "interband_ε2": {"0.5 eV": 103, "0.75 eV": 64, "1 eV": 49, "1.25 eV": 54, "1.5 eV": 37, "2 eV": 16, "3 eV": 4.2, "5 eV": 0.85}, "plasmonic_quality_−ε1/ε2_at_633_nm": 2.0, "colour_CIELAB": {"L*": 94, "a*": 0, "b*": -1, "C*": 1}, "sunlight_absorbed_by_an_opaque_piece_percent": 13, "daylight_through_a_10_nm_film_percent": 16, "width_of_hyperbolic_range_eV": 0.0, "absorption_of_a_small_sphere_in_water_um2_per_um3": {"400 to 700 nm": 4.9, "700 to 1350 nm": 1.5}, "mean_interband_ε2_from_800_to_2500_nm": 56}, "structure": {"cell": {"a": 3.108, "c": 26.715}, "sites": [["Mg", "4e", 0, 0, 0.1544], ["Mg", "4e", 0, 0, 0.4335], ["Zn", "2a", 0, 0, 0], ["Zn", "4e", 0, 0, 0.2771]], "relaxed_in": "r²SCAN", "starting_structure": "a calculated one from the Alexandria database"}, "ground_state": {"method": "r²SCAN", "program": "dft", "energy_above_hull_meV_per_atom": 82, "magnetic_order": "none"}, "notes_on_the_results": {"notes": ["The free electrons' plasma energy is 8.06 eV (8.2 across c and 7.7 along c). With the transitions between bands, the lowest plasmon lies at 11.48 eV, where the mean ε₁ rises through zero and ε₂, with the free electrons' part, is 0.29.", "The mean ε₂ of the transitions between bands is already over 1 at 0.3 eV, the lowest energy that is looked at, so no onset is given. But it falls under 1 higher up. Counting only energies below 5 eV, it stays there longest from 4.74 eV, and that stretch lasts up to 19 eV, as far as is looked. A clear window, in which it stays under 1 just above the plasmon, is looked for only where the plasmon lies under 5 eV.", "The absorption of a small sphere of it in water has no strong, clear peak between 0.5 and 5 eV, but rises to 163 μm² per μm³ by 5 eV. The sphere's plasmon needs ε₁ near −3.5 and a small ε₂.", "The remaining notes are on the crystal's structure and ground state.", "Another structure of this formula, one from Alexandria in space group P6/mmm, lies 49 meV per atom below the crystal."]}, "run_times": {"this_property": ["r²SCAN single point with independent-particle optics (7 atoms, 484 k-points, 242-point k-mesh for the optics, 79 bands, k·p interpolation between the k-points): 2.4 min on 4 vCPUs (Intel Xeon)."]}}